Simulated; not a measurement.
{"formula": "Bi2Ga4O9", "space_group": "Pbam", "property": "surface energy and band edges", "of": {"face": "(0 1 1)", "termination": "O, with half a plane of Ga at 0.91 Å, BiGa at 1.27 Å, O at 1.63 Å and 2 O at 1.87 Å beneath it as cut"}, "method": {"name": "r²SCAN on a slab", "program": "dft"}, "notes": ["The cut isn't flat, but goes round some atoms.", "The slab is bare and stoichiometric. A learned potential (PET-OMat) chose its cut and starting positions, from which r²SCAN relaxed it, with its middle held.", "The values leave out spin–orbit coupling.", "The remaining notes are on the crystal's structure and ground state.", "With spin–orbit coupling a gap in r²SCAN is usually too narrow, so it needn't be nearer the real one than the gap without."], "caution": "Some of these results are doubtful; see the notes after them.", "structure": {"cell": {"a": 7.965, "b": 8.311, "c": 5.906}, "sites": [["Bi", "4g", 0.1748, 0.3297, 0], ["Ga", "4e", 0, 0, 0.2582], ["Ga", "4h", 0.1493, 0.6632, 0.5], ["O", "2d", 0, 0.5, 0.5], ["O", "4g", 0.1473, 0.0685, 0], ["O", "4h", 0.1321, 0.0926, 0.5], ["O", "8i", 0.1301, 0.7929, 0.2433]], "relaxed_in": "r²SCAN", "starting_structure": "a measured one from the Crystallography Open Database", "slab": {"atoms": 150, "thickness_A": 24.1, "surface_cell": {"a": 7.96, "b": 10.2, "gamma": 90.0}}}, "values": {"surface_energy_J_per_m2": null, "ionisation_energy_eV": null, "electron_affinity_eV": null}, "ground_state": {"method": "r²SCAN", "program": "dft", "energy_above_hull_meV_per_atom": 0, "magnetic_order": "none"}, "notes_on_the_results": {"notes": ["More than 3.5 Å below the face, neighbouring atoms move 0.6 Å against each other as the slab relaxes, so it may no longer be a piece of this crystal. So its figures are unreliable, and none is given as a value.", "The cut breaks 9.9 Ga–O (1.87 to 2.01 Å) and 4.9 Bi–O (2.14 to 2.44 Å) bonds per nm², besides 2.5 Bi–O (3.00 Å) contacts, for the two new faces together.", "The remaining notes are on the crystal's structure and ground state.", "The ground state's band edges weren't searched for again with spin–orbit coupling, so its gap with that may be too wide.", "Without spin–orbit coupling, a wide gap in r²SCAN of an oxide of Bi is typically within about 10% of the measured edge of absorption."], "on_the_method": {"known_error": "None applies, since it gives no value."}}, "run_times": {"this_property": ["The learned potential PET-OMat, first guess at the structure, which DFT may not use (30 atoms): 7 s on 4 vCPUs (Intel Xeon).", "The learned potential PET-OMat, screening and relaxations of candidate slabs, 3 runs (at most 128 atoms): from 2.0 min (1 face) to 11 min (13 faces) on 16 vCPUs, summing to 17 min.", "r²SCAN relaxation in a fixed cell, 6 runs (cell with vacuum): from 33 s (60 atoms, 6 k-points, 6 steps) to 2.9 min (150 atoms, 6 k-points, 7 steps) on 16 vCPUs (AMD EPYC), summing to 8.3 min.", "r²SCAN single point, 6 runs (cell with vacuum): from 27 s (60 atoms, 12 k-points) to 1.7 min (150 atoms, 6 k-points) on 16 vCPUs (AMD EPYC), summing to 5.4 min.", "r²SCAN single point, 5 runs: from 17 s (30 atoms, 36 k-points) to 67 s (60 atoms, 6 k-points, cell with vacuum) on 4 vCPUs (AMD EPYC), summing to 3.2 min.", "r²SCAN single point with band energies, 3 runs (cell with vacuum): from 2.0 min (90 atoms, 12 k-points, bands at 22 k-points) to 4.8 min (150 atoms, 6 k-points, bands at 14 k-points) on 16 vCPUs (AMD EPYC), summing to 9.1 min.", "r²SCAN single point with band energies, 2 runs (30 atoms, bands at 1 k-point): 16 s (16 k-points) and 20 s (24 k-points) on 4 vCPUs (AMD EPYC).", "HSE06 single point with band energies (30 atoms, 16 k-points, bands at 2 k-points): 43 s on 16 vCPUs (Intel Xeon).", "HSE06 single point, 2 runs (60 atoms, 6 k-points, cell with vacuum): 19 to 24 min each on 16 vCPUs (AMD EPYC).", "Together these used 23 vCPU-hours.", "These runs were for 3 cuts of its faces together."]}}